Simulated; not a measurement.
{"material": "amorphous Ge₁₀Sb₅Se₆₆Te₁₉", "family": "selector and phase-change alloys", "design": {"base": "Se", "second": "Te", "second_percent": 19, "third": "Sb", "third_percent": 5, "fourth": "Ge", "fourth_percent": 10}, "nominal_atomic_percent": {"Ge": 10.0, "Sb": 5.0, "Se": 66.0, "Te": 19.0}, "method": "One cell of this glass, which learned potentials quenched from the melt and DFT then relaxed. One cell's values scatter about the glass's. The melts were cooled under a load, which was chosen to bring six trial glasses near their measured densities. So fast a quench leaves more disorder than a real glass has, and the composition may really crystallise or unmix. VASP then calculated the cells in r²SCAN+rVV10 at one k-point, without spin. A cell counts as relaxed if no force is over 0.15 eV/Å. A learned potential proposes how the ions follow a strain or a field, and directions in which it slides are pinned. That can leave one cell's modulus a fifth too high. The moduli are Voigt's averages, an upper bound. Neighbours are counted within 0.4 Å of the sum of their covalent radii but not across four-membered rings, and their means are over the atoms. The mean bond length averages each kind of bond's median. The formation energy is from the elements' crystals and molecules, whose runs had their own cutoff and k-meshes, with no correction. The electrons' responses are plain r²SCAN's. The spectrum is of independent electrons on a finer mesh, with the empty bands raised by HSE06's shift. Tauc's line is fitted where α is 100,000 to 400,000 per cm. The index is at 1550 nm, from that spectrum alone. The index leaves out the defects' absorption, below the Tauc gap or under 0.25 eV in r²SCAN. A nearly gapless cell's index can be a fifth from the others'.", "check_against_measurements": {"summary": "Against measurements on chalcogenide films and glasses, this method's mean error, and its root-mean-square error in a change, were: density 3% low and 4% (32 cases, and 1 with no value); Young's modulus 14% low and 20% (32 cases); index 7% high and 11% (18 cases); dielectric constant κ 4% high and 24% (8 cases, and 2 with no value); Tauc gap 22% low and 29% (27 cases). Over amorphous materials of all sorts, they were 1% high and 2% for 50 bond lengths, and 1% high and 13% for 53 coordination numbers. Between like materials the Tauc gap did no better than predicting no change. There were too few cases to judge dielectric constant κ. No formation energy or thermal conductivity was compared.", "properties": {"density": {"bar": "met", "least_change_taken_as_resolved": "10%"}, "Young's modulus": {"bar": "missed, with an error in a change of 20%, against a bar of 13% and 44% for predicting no change", "least_change_taken_as_resolved": "22%"}, "refractive index": {"bar": "missed, with an error in a change of 11%, against a bar of 3.5% and 22% for predicting no change", "least_change_taken_as_resolved": "13%"}, "mean bond length": {"bar": "missed, with an error in a change of 2.7% among films, against a bar of 2% and 22% for predicting no change", "least_change_taken_as_resolved": "4%"}, "mean coordination number": {"bar": "missed, with an error in a change of 13% (15% among films), against a bar of 10% and 69% for predicting no change", "least_change_taken_as_resolved": "17%"}}, "failed": {"Tauc gap, between like materials": "an error in a change of 29%, against a bar of 9% and 24% for predicting no change"}}, "atoms_in_the_cell": {"Ge": 10, "Sb": 4, "Se": 65, "Te": 19}, "density_g_per_cm3": 4.718, "youngs_modulus_gpa": 17.237, "mean_coordination": 2.286, "mean_bond_length_angstrom": 2.486, "formation_energy_ev_per_atom": -0.039, "static_dielectric_constant": 12.924, "refractive_index": 3.101, "tauc_gap_ev": 0.928, "bulk_modulus_gpa": 13.377, "shear_modulus_gpa": 6.706, "electronic_dielectric_constant": 9.458, "hse06_gap_between_levels_at_gamma_ev": 1.289, "failures": [], "structure_from_the_learned_potential": {"cubic_cell_side_angstrom": 14.529, "positions_angstrom": {"Ge": [[10.764, 5.568, 2.479], [10.313, 0.13, 3.105], [0.609, 14.204, 7.183], [5.405, 11.319, 3.154], [1.019, 9.135, 11.635], [0.972, 3.138, 6.258], [9.105, 3.225, 4.473], [0.124, 8.893, 8.715], [11.785, 13.478, 6.08], [7.892, 12.048, 8.245]], "Sb": [[4.607, 12.476, 6.738], [10.503, 13.391, 0.062], [5.87, 2.861, 13.202], [5.197, 13.862, 0.642]], "Se": [[4.421, 10.63, 1.13], [0.611, 4.037, 14.224], [3.101, 10.077, 12.321], [3.872, 10.821, 4.879], [11.268, 8.013, 5.12], [2.268, 7.554, 4.08], [13.741, 12.345, 6.751], [1.686, 13.308, 9.097], [12.595, 6.127, 1.119], [12.413, 0.241, 4.214], [7.183, 13.906, 9.618], [9.813, 7.57, 3.331], [2.656, 14.229, 1.427], [8.711, 0.906, 4.676], [14.376, 4.999, 5.277], [5.056, 0.577, 12.221], [7.597, 4.243, 2.947], [3.033, 0.713, 9.199], [10.091, 9.11, 10.682], [11.338, 3.864, 4.029], [1.49, 1.838, 4.337], [14.011, 1.76, 7.525], [3.314, 7.167, 14.313], [13.393, 8.141, 4.168], [10.37, 4.786, 7.701], [5.86, 1.871, 1.097], [1.556, 7.481, 10.002], [14.252, 10.622, 10.3], [8.104, 13.922, 13.568], [10.042, 10.977, 7.804], [2.346, 0.029, 5.539], [12.74, 7.67, 8.05], [12.081, 3.642, 12.78], [5.455, 1.285, 6.867], [0.9, 11.443, 3.494], [9.057, 4.689, 1.084], [8.373, 4.193, 6.556], [7.092, 12.322, 6.068], [8.378, 2.541, 12.449], [14.031, 0.469, 11.885], [6.122, 13.546, 3.105], [10.836, 0.207, 7.868], [14.08, 0.388, 14.194], [6.849, 6.62, 5.065], [10.494, 1.273, 1.045], [5.493, 2.944, 5.291], [7.576, 11.872, 12.502], [11.637, 0.48, 11.599], [10.331, 11.651, 5.554], [1.242, 9.801, 6.859], [7.282, 9.775, 3.278], [10.395, 3.43, 9.589], [4.499, 11.032, 8.914], [2.541, 12.292, 12.744], [1.612, 5.336, 3.709], [6.92, 8.248, 6.892], [2.688, 3.683, 7.817], [5.245, 6.601, 10.036], [1.064, 4.892, 12.079], [7.215, 6.164, 13.427], [9.8, 12.46, 2.422], [5.806, 7.924, 3.444], [14.181, 8.238, 13.391], [13.744, 12.675, 0.22], [6.698, 10.261, 9.297]], "Te": [[2.829, 1.639, 11.538], [7.479, 6.66, 8.797], [11.007, 5.863, 13.54], [2.785, 7.739, 6.582], [11.175, 13.187, 9.909], [1.191, 8.416, 0.86], [13.372, 10.275, 2.657], [11.874, 7.167, 10.425], [4.1, 5.363, 1.315], [13.407, 4.203, 10.732], [1.838, 11.859, 0.869], [7.44, 10.346, 0.003], [11.26, 10.514, 12.438], [4.431, 5.015, 6.555], [7.62, 1.534, 8.366], [6.083, 7.935, 12.076], [8.76, 4.904, 11.448], [2.809, 2.981, 0.419], [10.203, 9.394, 0.147]]}}, "structure_relaxed_by_dft": {"cubic_cell_side_angstrom": 14.561, "positions_angstrom": {"Ge": [[10.773, 5.42, 2.365], [10.447, 0.109, 3.091], [0.613, 14.163, 7.27], [5.324, 11.39, 3.114], [0.889, 9.187, 11.618], [1.013, 3.132, 6.952], [9.152, 3.214, 4.527], [0.005, 9.062, 8.638], [11.796, 13.48, 6.1], [7.967, 12.044, 8.2]], "Sb": [[4.693, 12.584, 6.778], [10.714, 13.332, 0.03], [6.107, 2.776, 12.999], [5.365, 13.914, 0.58]], "Se": [[4.37, 10.741, 1.057], [1.096, 4.453, 14.283], [3.009, 10.074, 12.287], [3.782, 10.985, 4.869], [10.766, 8.143, 4.823], [1.876, 6.918, 4.128], [13.693, 12.354, 6.921], [1.966, 13.103, 8.939], [12.666, 5.99, 1.116], [12.552, 0.12, 4.213], [7.106, 13.898, 9.524], [9.529, 7.364, 2.999], [2.856, 14.492, 1.279], [8.837, 0.861, 4.669], [14.266, 5.13, 6.669], [5.238, 0.458, 12.155], [7.675, 4.221, 2.957], [3.179, 0.576, 9.13], [9.975, 9.136, 10.823], [11.378, 3.897, 4.09], [1.3, 2.296, 4.749], [14.131, 1.566, 8.066], [3.864, 7.204, 14.13], [12.93, 8.428, 4.083], [10.44, 4.77, 7.585], [6.186, 1.869, 0.91], [1.405, 7.593, 9.904], [14.206, 10.738, 10.311], [8.314, 13.879, 13.54], [10.119, 10.912, 7.799], [2.078, 0.172, 5.449], [12.527, 8.006, 8.011], [12.659, 3.629, 12.647], [5.37, 1.301, 6.615], [0.923, 11.194, 3.512], [9.128, 4.317, 1.042], [8.375, 4.221, 6.575], [7.139, 12.214, 6.016], [8.616, 2.341, 12.278], [14.102, 0.477, 11.711], [6.182, 13.579, 3.077], [10.615, 0.088, 7.807], [14.234, 0.625, 14.011], [6.669, 6.684, 5.195], [10.704, 1.206, 1.02], [5.405, 3.127, 5.241], [7.629, 11.843, 12.531], [11.688, 0.465, 11.531], [10.433, 11.575, 5.552], [1.095, 9.812, 6.684], [7.096, 9.71, 3.228], [10.64, 3.397, 9.456], [4.543, 11.095, 8.95], [2.517, 12.306, 12.701], [14.531, 5.317, 4.398], [6.72, 8.282, 7.118], [2.941, 3.649, 8.284], [5.284, 6.154, 10.254], [1.573, 5.281, 12.145], [7.523, 6.165, 13.58], [9.9, 12.473, 2.397], [5.527, 7.956, 3.604], [14.199, 8.119, 13.379], [13.855, 12.977, 0.152], [6.721, 10.273, 9.318]], "Te": [[2.912, 1.32, 11.522], [7.417, 6.661, 8.943], [11.193, 5.572, 13.468], [2.525, 7.655, 6.384], [11.209, 13.201, 9.854], [0.478, 9.161, 0.969], [13.205, 10.662, 2.639], [11.785, 7.341, 10.369], [4.694, 5.527, 1.147], [14.024, 4.506, 10.739], [1.906, 12.145, 0.787], [7.381, 10.376, 0.037], [11.13, 10.642, 12.566], [4.413, 5.068, 6.775], [7.438, 1.506, 8.29], [5.988, 7.601, 12.335], [9.139, 4.646, 11.254], [3.237, 3.2, 0.377], [10.198, 9.38, 0.211]]}}, "run_times": ["melt and quench on a learned NEP in LAMMPS, and an anneal on PET-MAD-S 1.6, 6 runs (98 to 102 atoms): 767 to 1,001 s each on 4 vCPUs (AMD EPYC).", "r²SCAN+rVV10 relaxation in VASP, 6 runs (98 to 102 atoms): 813 to 3,786 s each on 16 vCPUs (AMD EPYC, Intel Xeon).", "r²SCAN response to a field in VASP, 2 runs (98 to 102 atoms): 1,034 to 3,024 s each on 16 vCPUs (AMD EPYC, Intel Xeon).", "r²SCAN+rVV10 force constants in VASP, 2 runs (98 to 102 atoms): 548 to 923 s each on 16 vCPUs (AMD EPYC).", "r²SCAN+rVV10 elastic constants in VASP, 6 runs (98 to 102 atoms): 1,072 to 2,216 s each on 16 vCPUs (AMD EPYC).", "HSE06 levels in VASP, 4 runs (98 to 102 atoms): 208 to 247 s each on 16 vCPUs (AMD EPYC).", "r²SCAN optical spectrum in VASP, 4 runs (98 to 102 atoms): 692 to 980 s each on 16 vCPUs (AMD EPYC).", "r²SCAN response to a field in VASP, with no result, 2 runs: 80 to 128 s each on 16 vCPUs (AMD EPYC, Intel Xeon)."]}